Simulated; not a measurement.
{"formula": "Na3YPu2S6", "space_group": "C2/m", "property": "electric field gradients and quadrupole couplings", "method": {"name": "r²SCAN", "program": "dft", "known_error": "In our tests on 74 crystals, none a known magnet or with a U, 83 quadrupole couplings lay typically 10% from the measured ones, but small ones can be far off, and in four salts with nearly degenerate d orbitals Fe's Mössbauer splittings were mostly 1.6 to 3 times too large."}, "notes": ["The gradients are for atoms at rest. Vzz is the tensor's principal value of largest size. A coupling is the size of eQVzz/h, for the isotope's tabulated quadrupole moment Q (Stone, IAEA, INDC(NDS)-0833, 2021). A site's number counts its element's sites in the structure's order.", "Spin–orbit coupling is left out, which can move the gradients at and beside Pu. In our tests it moved some heavy elements' by next to nothing, and Bi's in Bi₂Se₃ by over half.", "The gradients are those of the magnetic state, whose order, uneven filling of the orbitals or slight distortion can give a site a gradient or an asymmetry that the structure's symmetry forbids. Where it makes a site's atoms differ, the largest is given. An NQR line leaves out the hyperfine field of that order, which would split it.", "The remaining notes are on the crystal's structure and ground state.", "A partly filled 5f shell has several states in r²SCAN, and a calculation can end in one that is up to 0.1 eV per atom above the lowest, with another gap and another ranking of the magnetic orders.", "r²SCAN puts the filled 5f levels of plutonium too high and the empty ones too low, so the real gap may be much wider than r²SCAN's.", "r²SCAN can choose the wrong magnetic order, or give one to a crystal that really has none."], "caution": "Some of these results are doubtful; see the notes after them.", "structure": {"cell": {"a": 7.048, "b": 12.124, "c": 6.999, "beta": 109.59}, "sites": [["Na", "2a", 0, 0, 0], ["Na", "4g", 0, 0.3336, 0], ["Y", "2d", 0, 0.5, 0.5], ["Pu", "4h", 0, 0.1669, 0.5], ["S", "4i", 0.2487, 0, 0.7291], ["S", "8j", 0.2406, 0.3359, 0.7307]], "relaxed_in": "r²SCAN", "starting_structure": "a calculated one from the Alexandria database"}, "values": {"sites": {"Na1": {"Vzz_1e21_V_per_m2": 0.186, "asymmetry": 0.83, "Vzz_axis": "towards a neighbouring S", "isotope": "23Na", "quadrupole_coupling_size_MHz": 0.467, "highest_NQR_line_MHz": 0.259}, "Na2": {"Vzz_1e21_V_per_m2": -0.126, "asymmetry": 0.28, "Vzz_axis": "at 27° to its shortest bond (to S)", "isotope": "23Na", "quadrupole_coupling_size_MHz": 0.316, "highest_NQR_line_MHz": 0.16}, "Y": {"Vzz_1e21_V_per_m2": 1.61, "asymmetry": 0.1}, "Pu": {"Vzz_1e21_V_per_m2": null}, "S1": {"Vzz_1e21_V_per_m2": 0.198, "asymmetry": 0.45, "isotope": "33S", "quadrupole_coupling_size_MHz": 0.331, "highest_NQR_line_MHz": 0.171}, "S2": {"Vzz_1e21_V_per_m2": -0.8, "asymmetry": 0.47, "isotope": "33S", "quadrupole_coupling_size_MHz": 1.34, "highest_NQR_line_MHz": 0.696}}}, "ground_state": {"method": "r²SCAN", "program": "dft", "energy_above_hull_meV_per_atom": 0, "magnetic_order": "ferromagnetic", "kind_of_order_is_decided_in_this_method": false}, "notes_on_the_results": {"notes": ["In 10²¹ V/m², Vzz comes out as +14.3 (asymmetry 0.28) at Pu. That isn't given as a value, since the f shell may be partly filled, and this calculation can't be relied on for which of its orbitals are filled.", "Where the asymmetry is near 1, Vzz's sign and axis say little.", "The remaining notes are on the crystal's structure and ground state.", "The ground state's moments on plutonium are the spins alone, without the orbital moments that spin–orbit coupling brings. The real moments on plutonium, and their order, may be quite different, or they may vanish.", "The magnetic order is undecided, since the lowest states are too close to rank with confidence.", "The gap depends on the order: in r²SCAN and on the same k-points, another state, with opposed spins and no net moment, has a gap that is 0.23 eV wider."]}, "run_times": {"this_property": ["r²SCAN single point with electric field gradients (12 atoms, 160 k-points, spin-polarised): 46 s on 16 vCPUs (Intel Xeon)."]}}